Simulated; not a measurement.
{"formula": "SnSe2", "space_group": "P-3m1", "property": "relaxed structure and formation energy", "method": {"name": "r²SCAN+rVV10", "program": "dft", "known_error": "On layered crystals in our tests, it missed measured formation enthalpies by 0.08 eV per atom and volumes by 1.9% on average. Its competing phases and elements may have used one too. Put on one zero, their energies agreed within 0.13 meV per atom in nine of ten, but about one magnetic run in fifty ended in another state."}, "notes": ["A learned potential took the relaxation's first steps, and DFT finished it. No distortion of lower symmetry was looked for, except any that an order of spins or orbitals brings, so the crystal may be unstable against one.", "The values with spin–orbit coupling rest on a further run, with no atom moved. All the others leave it out.", "The hull is built from a list of measured and predicted phases of these elements, in the same method. Most of those were relaxed by a learned potential and then loosely by DFT, which in a few left the potential's cell as it was.", "The formation energy is relative to grey Sn and trigonal Se."], "caution": "Some of these results are doubtful; see the notes after them.", "structure": {"cell": {"a": 3.825, "c": 6.232}, "sites": [["Sn", "1a", 0, 0, 0], ["Se", "2d", "1/3", "2/3", 0.2529]], "relaxed_in": "r²SCAN+rVV10", "before_relaxation": {"source": "a measured one from the Crystallography Open Database", "space_group": "P-3m1", "cell": {"a": 3.811, "c": 6.136}, "sites": [["Sn", "1a", 0, 0, 0], ["Se", "2d", "1/3", "2/3", 0.249]]}}, "values": {"formation_energy_eV_per_atom": -0.444, "energy_above_hull_meV_per_atom": 0, "cohesive_energy_eV_per_atom": 3.4, "band_gap_eV": 0.9, "gap_is_direct": false, "least_direct_gap_eV": 1.45, "density_g_per_cm3": 5.82, "volume_Å3_per_atom": 26.33, "magnetic_order": "none", "formation_energy_with_spin_orbit_eV_per_atom": -0.439, "band_gap_with_spin_orbit_eV": 0.83, "least_direct_gap_with_spin_orbit_eV": 1.43, "dimensions_of_bonding": 2, "is_polar": false, "nearest_neighbours_Å": {"Sn–Se": 2.71}, "neighbours": {"Sn": "6 Se at 2.71 Å [SnSe₆ octahedron]", "Se": "3 Sn at 2.71 Å"}, "shortest_distances_of_other_pairs_Å": {"Sn–Sn": 3.83}, "lowest_mixture_of_other_formulas": [{"formula": "Sn2Se3", "space_group": "Pnma", "share_of_atoms": 0.833, "formation_energy_eV_per_atom": -0.452, "structure_is_by_analogy": true}, {"formula": "Se", "share_of_atoms": 0.167}], "energy_above_that_mixture_meV_per_atom": -67}, "measured": ["Measured at an unlisted temperature: a = 3.811 Å and c = 6.136 Å (Liu and Chang, Journal of Alloys and Compounds, 1992; COD 1548807). The relaxed volume is 2.3% larger. In the measured cell, the relaxed fractional coordinates put every atom within 0.03 Å of its measured place.", "The measured enthalpy of formation is −0.43 eV per atom, at 298 K, taken here to be of the form with space group P-3m1 (quoted by Stevanović et al., Physical Review B, 2012).", "The measured band gap is 1.2 eV, an indirect gap, at 300 K, by optical absorption, on a film about 10 μm thick, taken here to be of the form with space group P-3m1 (Kudrynskyi et al., Advanced Functional Materials, 2020).", "The measured least direct gap is 1.62 eV, at an unstated temperature, from optical measurements (quoted by Gonzalez and Oleynik, arXiv:1609.04381, 2016).", "The measured Debye temperature is 180 K, from the heat capacity's T³ term, on a pressed powder (Wu et al., arXiv:1903.08036, 2019).", "The measured pressure of the first change of structure is about 17 GPa, to a √3 × √3 × 1 superlattice, at room temperature, by x-ray diffraction, on a single crystal (Ying et al., arXiv:1807.04993, 2018).", "The measured melting point is 923 K (quoted by Seko et al., arXiv:1310.1546, 2013).", "The measured thermal conductivity of the lattice is 0.9 W/(m K), along c, at 300 K, by the laser flash method, on a single crystal (Pham et al., ACS Applied Energy Materials, 2020).", "The measured thermal conductivity of the lattice is 6.9 W/(m K), in the basal plane, at 300 K, by the laser flash method, on a single crystal (Pham et al., ACS Applied Energy Materials, 2020).", "The measured electron mobility is 31.6 cm²/(V s), in the basal plane, at 300 K, by the Hall effect, on a single crystal (Pham et al., ACS Applied Energy Materials, 2020).", "The measured isomer shift of its Sn atoms is 1.36 mm/s, against SnO₂ (quoted by Kurian and Filatov, Journal of Chemical Physics, 2009).", "A measured enthalpy of formation is usually for about 298 K, and from the elements in their standard states. It includes zero-point motion and the heat that the compound and its elements take up from 0 K, which a calculated formation energy leaves out.", "A measured gap includes the effects of vibrations and of spin–orbit coupling, which usually narrow it, and an optical one is lower again by the exciton's binding. Where the gap is indirect, a value that isn't said to be direct or indirect may be the lowest direct gap.", "Measured: band gap 1.0 eV (1T layered hexagonal (trigonal), optical absorption).", "Measured: band gap 1.0 eV (CdI2 type (C6), indirect).", "Measured: band gap 1.0 eV (n-type).", "Measured: cohesive energy 3.03 eV per atom (heats of formation).", "Measured: density 6.01 g/cm³ (trigonal).", "Measured: formation enthalpy -121.34 kJ/mol.", "Measured: formation enthalpy -124.7 kJ/mol (298 K).", "Measured: formation enthalpy -125 kJ/mol (298 K).", "Measured: smallest direct gap 1.97 eV (CdI2 type, single crystal, 77 K, allowed direct transitions, optical absorption edge).", "Measured: smallest direct gap 1.62 eV (CdI2 type, single crystal, 300 K, forbidden direct transitions, optical absorption edge).", "Measured: volume 25.74 Å³/atom (diffraction).", "Measured: volume 25.73 Å³/atom (diffraction).", "Measured: volume 25.64 Å³/atom (diffraction)."], "notes_on_the_results": {"notes": ["Through its 6 Se, Sn shares edges with 6 Sn.", "The strongest bonds, judged by their lengths, form layers, and the shortest contact between those is Se–Se at 3.79 Å.", "Another structure of this formula, one built by analogy with a form of SnS₂, in space group P6_3mc, is level with the crystal, and has nearly the same volume.", "The relaxed crystal is itself among the listed phases, one from the Materials Project, and the Materials Project or the COD lists a sample in its space group.", "No moments survive from a start with parallel spins.", "The band gap is indirect, from a point near k = (0.08, 0.08, 0) to a point near k = (0, 0.47, 0.35). The least direct gap lies at a point near k = (0, 0.44, 0.3). Here k is in the reciprocal axes of the conventional cell.", "At its size, the gap in r²SCAN+rVV10 is typically 20 to 40% too narrow, by our tests, and can be under half the real one."]}, "run_times": {"relaxation_and_ground_state": ["r²SCAN+rVV10 single point, 2 runs (3 atoms): 3 s (196 k-points) and 4 s (144 k-points, spin-polarised) on 4 vCPUs.", "r²SCAN+rVV10 relaxation, 2 runs (3 atoms): 6 s (144 k-points, 6 steps) and 9 s (576 k-points, 4 steps) on 4 vCPUs.", "r²SCAN+rVV10 single point with band energies, 3 runs (3 atoms, 320 k-points): from 4 s (bands at 36 k-points) to 5 s (bands at 62 k-points) on 4 vCPUs, summing to 14 s.", "r²SCAN+rVV10+SOC single point with band energies, 2 runs (3 atoms, 196 k-points): 6 s (bands at 13 k-points) and 18 s (with a search for the band edges over many further k-points) on 4 vCPUs (Intel Xeon).", "Together these used 4.0 vCPU-minutes."]}}